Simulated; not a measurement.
{"subject": "A step of wet etching: the Si–N bond of Si(NH₂)₂(OH)–NHSiH₃, attacked in water by OH⁻, with 4 further water molecules", "context": "The cluster is a free molecule that stands for one site of silicon nitride, with no lattice to hold it. The etchant is met in TMAH, KOH and ammonia baths. Clusters and etchants are crossed systematically, so this needn't be a workable etch, and one step's rate isn't a film's etch rate.", "cluster_smiles": "N[Si:1](N)(O)[NH:2][SiH3]", "etchant_smiles": "[OH-:3]", "numbered_atoms": "1 is the centre, 2 leaves it, and 3 or an atom like it attacks. Protons on N, O, S and halogens are free to move, so the names are of the starting forms.", "total_charge": -1, "method": {"search": "A learned potential (OrbMol-v2), with a correction for the solvent that we fitted to DFT, searched at random for the complexes, intermediates and saddles, with protons passing directly or by way of the other molecules. It kept only paths on which the named etchant breaks the named bond, though a water may bind the centre too, and which leave the cluster's other bonds whole. So an attack by another of the molecules, on another bond or on a capping group may be faster. Most of that search ran on a quicker network that we taught to copy the potential, which then refined the lowest. All structures are closed shells, so no path by way of radicals, or of the solid's own electrons and holes, was searched.", "structures_and_vibrations": "B3LYP-D4 in PySCF, in a C-PCM continuum of water with SMD's radii (but at least 2 Å for metals), then converged the lowest candidates, followed each saddle downhill to both its ends by relaxations in short steps, and gave the vibrations, by differences of its forces. Its basis is def2-SVP on H to F, and def2-TZVP on heavier atoms without the main groups' f functions, with diffuse functions on N, chalcogens and halogens. Every structure, vibration and energy here is from DFT or beyond. ", "energies": "Final energies are single points by PySCF, in the def2-TZVPD basis with density fitting, in SMD's continuum of water at 25 °C, with SMD18's radii for Br and I and at least 2 Å for each metal. Elements past Kr have def2's scalar-relativistic core potentials, and there is no other relativity, no spin–orbit coupling and no counterpoise correction. The second continuum is C-PCM, with 1.2 times the van der Waals radii (1.32 Å for H, and at least 2.4 Å for metals) and no surface tensions. The values in a vacuum are on the same structures. There most ions with two or more negative charges don't bind their last electrons, which only the basis holds in. CCSD(T) is a composite estimate of its basis limit in a vacuum, with ωB97M-V's solvation energy added: Hartree–Fock in quadruple zeta, MP2's correlation extrapolated from triple and quadruple zeta (both by PySCF), and Psi4's DLPNO-CCSD(T) less its local MP2 in triple zeta, with its normal cut-offs, but for a tight one on pairs and looser ones on triples. The bases are jun-cc-pV(n+d)Z for H, B to F and Al to Cl, cc-pwCVnZ for the d block, and aug-cc-pwCVnZ less its highest diffuse shell for the heavier p block, with core potentials from Cu on. The d block's outer cores and the heavier p block's d shells are correlated, and other cores are frozen. On 14 small reactions of ours, the local approximation was 0.014 eV (0.6% of their mean size) from canonical CCSD(T) on average, and at most 0.04 eV (3%), and bound every complex a little too weakly.", "charges_and_bond_orders": "Charges, Wiberg's bond orders (both in intrinsic atomic orbitals) and frontier levels are ωB97M-V's in SMD. Atoms are numbered by their lines in that point's own structure, and angles are in degrees.", "free_energies": "A free energy adds to each method's energy the zero-point and thermal terms of a rigid rotor and harmonic oscillator, with Grimme's free-rotor entropy for soft modes, at 1 mol/L. Each state is the lowest arrangement that was found for it, with no symmetry number or entropy of conformers, so values are for one bond. Changes of conformer and of hydrogen bonds, the moves of protons away from an intermediate's centre or within the reactants' and products' complexes, and a metal's uptake of water are all taken to be fast.", "barriers_and_rates": "The barrier is the largest rise in free energy along the path, from the separate reactants, their complex, or any intermediate that is reached before that rise's top. B3LYP-D4, with estimated thermal terms, judges which minima off the path are so reached. But where such a minimum seemed deep enough to raise the barrier, and its way in lay within about 30 kJ/mol of that top, ωB97M-V at 25 °C settles it for all methods. Every method's barrier is along the path that is lowest by ωB97M-V, which needn't be its own lowest. Rates are Eyring's, with no tunnelling or recrossing. The continuum is that of pure water at 25 °C at every temperature, which is a rough stand-in for a hot or concentrated bath, and its own entropy is counted in the energy. Bringing molecules together costs a gas's entropy here, so a barrier from the separate reactants probably grows too fast with temperature, by roughly 15 kJ/mol in 100 K, and these rates give no reliable activation energy."}, "known_errors": "These calculations missed their check against measurements, in every method. On 31 measured rates of molecules in water, ωB97M-V's barriers are 13 kJ/mol (17%) off on average, which is over a hundredfold in rate. It orders 49 of 53 clearly different pairs of molecules' rates rightly, but its differences are about as far off as the measured ones are large. Against 19 etch rates of Si, Ge and their compounds, each taken as one site's barrier, it's 27 kJ/mol (30%) off, and orders only 16 of 21 clear pairs rightly, so it doesn't predict selectivities. Its 22 activation energies are 30 kJ/mol (51%) too low on average. No molecule tested an oxidation, fluoride's attack on Si, or any bond of Si or Ge but Si–O, and nothing tested HfO₂, ZrO₂, a low-k film or any III–V compound but AlN. For Si–N bonds, ωB97M-V's barriers are 38 kJ/mol (40%) too low on average against six etch rates of silicon nitride, and they wrongly make it faster than silica in dilute HF. Water's own path also runs in such a bath, so a barrier above water's doesn't mean that this etchant slows the step. In our own tests, three new searches in place of the one, with an earlier and less thorough way of following them up, moved 102 barriers by 4 kJ/mol (6%) on average, 13 of them by over 10, and by at most 26. Converging and vibrating the structures again in a triple-zeta basis on every atom moved 21 smaller cases' barriers by 1.2 kJ/mol (1.4%) on average, and by at most 4. The forces leave out the grid's response. Adding it, on a finer grid, moved 34 structures' free energies by 0.3 kJ/mol on average (0.4% of a typical barrier), and by at most 3.", "separate_reactants": {"about": "The zero of every level is the cluster alone at 1 mol/L, and the etchant together with its waters at 1 mol/L, each in the continuum. The etchant's waters are arranged as in a further search, for forms with fewer hydrogen bonds, whose softer vibrations lower the free energy. ", "cluster": {"centre": "Si2", "centre's_charge": 1.8, "centre's_neighbours": [{"atoms": "Si2–N5", "group": "NH(Si), which leaves", "length_ang": 1.723, "bond_order": 0.75, "charge": -1.21, "hydrogen_bonds_accepted": 0}, {"atoms": "Si2–N1", "group": "NH₂", "length_ang": 1.705, "bond_order": 0.84, "charge": -1.05, "hydrogen_bonds_accepted": 0, "angle_from_the_leaving_atom": 107}, {"atoms": "Si2–N3", "group": "NH₂", "length_ang": 1.713, "bond_order": 0.81, "charge": -1.06, "hydrogen_bonds_accepted": 0, "angle_from_the_leaving_atom": 121}, {"atoms": "Si2–O4", "group": "OH", "length_ang": 1.667, "bond_order": 0.7, "charge": -0.92, "hydrogen_bonds_accepted": 0, "angle_from_the_leaving_atom": 100}], "highest_filled_eV": -9.376, "lowest_empty_eV": 0.776}, "etchant_with_its_waters": {"molecules": "OH⁻ + 4 H₂O", "highest_filled_eV": -9.997}}, "mechanism": "associative: the centre takes a new group, and the bond breaks afterwards", "lowest_path_found": [{"point": "the reactants' complex", "molecules": "Si₂H₈N₃O⁻ + 5 H₂O", "free_energy_at_25_C_kJ_per_mol": {"ωB97M-V": 1.4, "PBE0-D3(BJ)": -7.1, "r²SCAN-D4": -4.4, "LC-ωPBE-D3(BJ)": 1.9, "ωB97M-V in C-PCM": 4.4}, "energy_without_thermal_terms_by_ωB97M-V_kJ_per_mol": -71.2, "centre": "Si2", "centre's_charge": 1.77, "centre's_neighbours": [{"atoms": "Si2–N5", "group": "NH(Si), which leaves", "length_ang": 1.737, "bond_order": 0.73, "charge": -1.2, "hydrogen_bonds_accepted": 0}, {"atoms": "Si2–N1", "group": "NH₂", "length_ang": 1.745, "bond_order": 0.74, "charge": -1.02, "hydrogen_bonds_accepted": 1, "angle_from_the_leaving_atom": 106}, {"atoms": "Si2–N3", "group": "NH₂", "length_ang": 1.75, "bond_order": 0.72, "charge": -1.02, "hydrogen_bonds_accepted": 1, "angle_from_the_leaving_atom": 114}, {"atoms": "Si2–O4", "group": "O", "length_ang": 1.603, "bond_order": 0.9, "charge": -1.03, "hydrogen_bonds_accepted": 3, "angle_from_the_leaving_atom": 108}]}, {"point": "saddle 1", "what": "Between the two ends of its descents, Si2–O7 forms.", "unstable_mode_per_cm": "82i", "that_mode_mostly_changes": ["Si2–O7"], "free_energy_at_25_C_kJ_per_mol": {"ωB97M-V": 57.0, "PBE0-D3(BJ)": 53.8, "r²SCAN-D4": 51.5, "LC-ωPBE-D3(BJ)": 60.3, "ωB97M-V in C-PCM": 60.4}, "energy_without_thermal_terms_by_ωB97M-V_kJ_per_mol": -13.4, "centre": "Si2", "centre's_charge": 1.8, "centre's_neighbours": [{"atoms": "Si2–N5", "group": "NH(Si), which leaves", "length_ang": 1.723, "bond_order": 0.75, "charge": -1.2, "hydrogen_bonds_accepted": 0}, {"atoms": "Si2–N1", "group": "NH₂", "length_ang": 1.736, "bond_order": 0.74, "charge": -1.0, "hydrogen_bonds_accepted": 1, "angle_from_the_leaving_atom": 114}, {"atoms": "Si2–N3", "group": "NH₂", "length_ang": 1.736, "bond_order": 0.76, "charge": -1.02, "hydrogen_bonds_accepted": 1, "angle_from_the_leaving_atom": 116}, {"atoms": "Si2–O4", "group": "OH", "length_ang": 1.672, "bond_order": 0.71, "charge": -0.92, "hydrogen_bonds_accepted": 0, "angle_from_the_leaving_atom": 105}, {"atoms": "Si2–O7", "group": "OH", "length_ang": 2.793, "bond_order": 0.09, "charge": -0.96, "hydrogen_bonds_accepted": 2, "angle_from_the_leaving_atom": 76}]}, {"point": "intermediate 1", "what": "an adduct", "molecules": "Si₂H₁₀N₃O₂⁻ + 4 H₂O", "free_energy_at_25_C_kJ_per_mol": {"ωB97M-V": 26.3, "PBE0-D3(BJ)": 24.7, "r²SCAN-D4": 21.2, "LC-ωPBE-D3(BJ)": 31.2, "ωB97M-V in C-PCM": 23.8}, "energy_without_thermal_terms_by_ωB97M-V_kJ_per_mol": -65.9, "centre": "Si2", "centre's_charge": 1.74, "centre's_neighbours": [{"atoms": "Si2–N5", "group": "NH(Si), which leaves", "length_ang": 1.763, "bond_order": 0.71, "charge": -1.18, "hydrogen_bonds_accepted": 0}, {"atoms": "Si2–N1", "group": "NH₂", "length_ang": 1.782, "bond_order": 0.69, "charge": -0.99, "hydrogen_bonds_accepted": 1, "angle_from_the_leaving_atom": 119}, {"atoms": "Si2–N3", "group": "NH₂", "length_ang": 1.772, "bond_order": 0.71, "charge": -0.99, "hydrogen_bonds_accepted": 1, "angle_from_the_leaving_atom": 122}, {"atoms": "Si2–O4", "group": "OH", "length_ang": 1.818, "bond_order": 0.5, "charge": -0.9, "hydrogen_bonds_accepted": 1, "angle_from_the_leaving_atom": 90}, {"atoms": "Si2–O7", "group": "OH", "length_ang": 1.806, "bond_order": 0.52, "charge": -0.92, "hydrogen_bonds_accepted": 1, "angle_from_the_leaving_atom": 93}]}, {"point": "saddle 2", "what": "Between the two ends of its descents, H23 moves from O8 to N1.", "unstable_mode_per_cm": "912i", "that_mode_mostly_changes": ["O8–H23", "N1–H23"], "free_energy_at_25_C_kJ_per_mol": {"ωB97M-V": 43.1, "PBE0-D3(BJ)": 34.6, "r²SCAN-D4": 28.7, "LC-ωPBE-D3(BJ)": 43.1, "ωB97M-V in C-PCM": 41.9}, "energy_without_thermal_terms_by_ωB97M-V_kJ_per_mol": -43.5, "centre": "Si2", "centre's_charge": 1.75, "centre's_neighbours": [{"atoms": "Si2–N5", "group": "NH(Si), which leaves", "length_ang": 1.752, "bond_order": 0.74, "charge": -1.18, "hydrogen_bonds_accepted": 0}, {"atoms": "Si2–N1", "group": "NH₃", "length_ang": 1.84, "bond_order": 0.58, "charge": -0.86, "hydrogen_bonds_accepted": 0, "angle_from_the_leaving_atom": 115}, {"atoms": "Si2–N3", "group": "NH₂", "length_ang": 1.757, "bond_order": 0.75, "charge": -1.0, "hydrogen_bonds_accepted": 1, "angle_from_the_leaving_atom": 126}, {"atoms": "Si2–O4", "group": "OH", "length_ang": 1.802, "bond_order": 0.51, "charge": -0.9, "hydrogen_bonds_accepted": 1, "angle_from_the_leaving_atom": 91}, {"atoms": "Si2–O7", "group": "OH", "length_ang": 1.79, "bond_order": 0.54, "charge": -0.91, "hydrogen_bonds_accepted": 1, "angle_from_the_leaving_atom": 93}], "other_changing_bonds": [{"atoms": "N1–H23", "length_ang": 1.238, "bond_order": 0.49}, {"atoms": "O8–H23", "length_ang": 1.288, "bond_order": 0.37}]}, {"point": "intermediate 2", "what": "an adduct", "molecules": "Si₂H₁₁N₃O₂ + OH⁻ + 3 H₂O", "free_energy_at_25_C_kJ_per_mol": {"ωB97M-V": 8.5, "PBE0-D3(BJ)": 6.3, "r²SCAN-D4": 0.2, "LC-ωPBE-D3(BJ)": 10.5, "ωB97M-V in C-PCM": 10.0}, "energy_without_thermal_terms_by_ωB97M-V_kJ_per_mol": -76.1, "centre": "Si2", "centre's_charge": 1.76, "centre's_neighbours": [{"atoms": "Si2–N5", "group": "NH(Si), which leaves", "length_ang": 1.748, "bond_order": 0.72, "charge": -1.19, "hydrogen_bonds_accepted": 0}, {"atoms": "Si2–N1", "group": "NH₃", "length_ang": 2.082, "bond_order": 0.37, "charge": -0.77, "hydrogen_bonds_accepted": 0, "angle_from_the_leaving_atom": 87}, {"atoms": "Si2–N3", "group": "NH₂", "length_ang": 1.758, "bond_order": 0.72, "charge": -1.01, "hydrogen_bonds_accepted": 1, "angle_from_the_leaving_atom": 122}, {"atoms": "Si2–O4", "group": "OH", "length_ang": 1.666, "bond_order": 0.74, "charge": -0.96, "hydrogen_bonds_accepted": 0, "angle_from_the_leaving_atom": 119}, {"atoms": "Si2–O7", "group": "OH", "length_ang": 1.749, "bond_order": 0.57, "charge": -0.94, "hydrogen_bonds_accepted": 0, "angle_from_the_leaving_atom": 94}]}, {"point": "saddle 3", "what": "Between the two ends of its descents, H17 moves from O8 to N5.", "unstable_mode_per_cm": "923i", "that_mode_mostly_changes": ["O8–H17", "N5–H17"], "free_energy_at_25_C_kJ_per_mol": {"ωB97M-V": 52.9, "PBE0-D3(BJ)": 41.5, "r²SCAN-D4": 32.6, "LC-ωPBE-D3(BJ)": 50.0, "ωB97M-V in C-PCM": 50.4}, "energy_without_thermal_terms_by_ωB97M-V_kJ_per_mol": -23.7, "note": "By ωB97M-V, with the thermal terms, it lies under a neighbouring minimum, and so is no barrier from that side.", "centre": "Si2", "centre's_charge": 1.76, "centre's_neighbours": [{"atoms": "Si2–N5", "group": "NH₂(Si), which leaves", "length_ang": 1.935, "bond_order": 0.48, "charge": -1.04, "hydrogen_bonds_accepted": 0}, {"atoms": "Si2–N1", "group": "NH₃", "length_ang": 2.009, "bond_order": 0.4, "charge": -0.77, "hydrogen_bonds_accepted": 0, "angle_from_the_leaving_atom": 178}, {"atoms": "Si2–N3", "group": "NH₂", "length_ang": 1.721, "bond_order": 0.83, "charge": -1.04, "hydrogen_bonds_accepted": 0, "angle_from_the_leaving_atom": 92}, {"atoms": "Si2–O4", "group": "OH", "length_ang": 1.659, "bond_order": 0.7, "charge": -0.98, "hydrogen_bonds_accepted": 0, "angle_from_the_leaving_atom": 92}, {"atoms": "Si2–O7", "group": "OH", "length_ang": 1.677, "bond_order": 0.71, "charge": -0.95, "hydrogen_bonds_accepted": 0, "angle_from_the_leaving_atom": 93}], "other_changing_bonds": [{"atoms": "N5–H17", "length_ang": 1.233, "bond_order": 0.49}, {"atoms": "O8–H17", "length_ang": 1.288, "bond_order": 0.37}]}, {"point": "intermediate 3", "what": "an adduct", "molecules": "Si₂H₁₂N₃O₂⁺ + 2 OH⁻ + 2 H₂O", "free_energy_at_25_C_kJ_per_mol": {"ωB97M-V": 53.4, "PBE0-D3(BJ)": 45.0, "r²SCAN-D4": 37.7, "LC-ωPBE-D3(BJ)": 51.7, "ωB97M-V in C-PCM": 54.1}, "energy_without_thermal_terms_by_ωB97M-V_kJ_per_mol": -30.5, "centre": "Si2", "centre's_charge": 1.77, "centre's_neighbours": [{"atoms": "Si2–N5", "group": "NH₂(Si), which leaves", "length_ang": 2.031, "bond_order": 0.4, "charge": -0.96, "hydrogen_bonds_accepted": 0}, {"atoms": "Si2–N1", "group": "NH₃", "length_ang": 1.973, "bond_order": 0.43, "charge": -0.77, "hydrogen_bonds_accepted": 0, "angle_from_the_leaving_atom": 178}, {"atoms": "Si2–N3", "group": "NH₂", "length_ang": 1.717, "bond_order": 0.83, "charge": -1.04, "hydrogen_bonds_accepted": 0, "angle_from_the_leaving_atom": 89}, {"atoms": "Si2–O4", "group": "OH", "length_ang": 1.652, "bond_order": 0.71, "charge": -0.98, "hydrogen_bonds_accepted": 0, "angle_from_the_leaving_atom": 90}, {"atoms": "Si2–O7", "group": "OH", "length_ang": 1.657, "bond_order": 0.75, "charge": -0.98, "hydrogen_bonds_accepted": 0, "angle_from_the_leaving_atom": 91}]}, {"point": "saddle 4", "what": "Between the two ends of its descents, H21 moves from O7 to O8.", "unstable_mode_per_cm": "688i", "that_mode_mostly_changes": ["O8–H21", "O7–H21"], "free_energy_at_25_C_kJ_per_mol": {"ωB97M-V": 47.8, "PBE0-D3(BJ)": 40.1, "r²SCAN-D4": 29.8, "LC-ωPBE-D3(BJ)": 46.2, "ωB97M-V in C-PCM": 51.2}, "energy_without_thermal_terms_by_ωB97M-V_kJ_per_mol": -28.8, "note": "By ωB97M-V, with the thermal terms, it lies under a neighbouring minimum, and so is no barrier from that side.", "centre": "Si2", "centre's_charge": 1.76, "centre's_neighbours": [{"atoms": "Si2–N5", "group": "NH₂(Si), which leaves", "length_ang": 2.055, "bond_order": 0.38, "charge": -0.95, "hydrogen_bonds_accepted": 0}, {"atoms": "Si2–N1", "group": "NH₃", "length_ang": 2.001, "bond_order": 0.41, "charge": -0.76, "hydrogen_bonds_accepted": 0, "angle_from_the_leaving_atom": 177}, {"atoms": "Si2–N3", "group": "NH₂", "length_ang": 1.718, "bond_order": 0.83, "charge": -1.04, "hydrogen_bonds_accepted": 0, "angle_from_the_leaving_atom": 89}, {"atoms": "Si2–O4", "group": "OH", "length_ang": 1.653, "bond_order": 0.71, "charge": -0.98, "hydrogen_bonds_accepted": 0, "angle_from_the_leaving_atom": 90}, {"atoms": "Si2–O7", "group": "OH", "length_ang": 1.637, "bond_order": 0.8, "charge": -1.0, "hydrogen_bonds_accepted": 1, "angle_from_the_leaving_atom": 91}], "other_changing_bonds": [{"atoms": "O7–H21", "length_ang": 1.16, "bond_order": 0.47}, {"atoms": "O8–H21", "length_ang": 1.269, "bond_order": 0.38}]}, {"point": "intermediate 4", "what": "an adduct", "molecules": "Si₂H₁₁N₃O₂ + OH⁻ + 3 H₂O", "free_energy_at_25_C_kJ_per_mol": {"ωB97M-V": 34.4, "PBE0-D3(BJ)": 28.8, "r²SCAN-D4": 22.6, "LC-ωPBE-D3(BJ)": 32.5, "ωB97M-V in C-PCM": 40.9}, "energy_without_thermal_terms_by_ωB97M-V_kJ_per_mol": -45.3, "centre": "Si2", "centre's_charge": 1.75, "centre's_neighbours": [{"atoms": "Si2–N5", "group": "NH₂(Si), which leaves", "length_ang": 2.032, "bond_order": 0.39, "charge": -0.96, "hydrogen_bonds_accepted": 0}, {"atoms": "Si2–N1", "group": "NH₃", "length_ang": 2.013, "bond_order": 0.39, "charge": -0.76, "hydrogen_bonds_accepted": 0, "angle_from_the_leaving_atom": 176}, {"atoms": "Si2–N3", "group": "NH₂", "length_ang": 1.735, "bond_order": 0.79, "charge": -1.05, "hydrogen_bonds_accepted": 0, "angle_from_the_leaving_atom": 89}, {"atoms": "Si2–O4", "group": "O", "length_ang": 1.612, "bond_order": 0.85, "charge": -1.08, "hydrogen_bonds_accepted": 2, "angle_from_the_leaving_atom": 91}, {"atoms": "Si2–O7", "group": "OH", "length_ang": 1.671, "bond_order": 0.72, "charge": -0.97, "hydrogen_bonds_accepted": 0, "angle_from_the_leaving_atom": 91}], "imaginary_modes_counted_as_real_per_cm": ["7i"]}, {"point": "saddle 5", "what": "Between the two ends of its descents, H16 moves from O4 to O11.", "unstable_mode_per_cm": "783i", "that_mode_mostly_changes": ["O11–H16", "O4–H16"], "free_energy_at_25_C_kJ_per_mol": {"ωB97M-V": 33.0, "PBE0-D3(BJ)": 29.8, "r²SCAN-D4": 18.3, "LC-ωPBE-D3(BJ)": 31.5, "ωB97M-V in C-PCM": 44.6}, "energy_without_thermal_terms_by_ωB97M-V_kJ_per_mol": -38.1, "note": "By ωB97M-V, with the thermal terms, it lies under a neighbouring minimum, and so is no barrier from that side.", "centre": "Si2", "centre's_charge": 1.74, "centre's_neighbours": [{"atoms": "Si2–N5", "group": "NH₂(Si), which leaves", "length_ang": 2.09, "bond_order": 0.34, "charge": -0.94, "hydrogen_bonds_accepted": 0}, {"atoms": "Si2–N1", "group": "NH₃", "length_ang": 2.027, "bond_order": 0.39, "charge": -0.75, "hydrogen_bonds_accepted": 0, "angle_from_the_leaving_atom": 176}, {"atoms": "Si2–N3", "group": "NH₂", "length_ang": 1.738, "bond_order": 0.79, "charge": -1.05, "hydrogen_bonds_accepted": 0, "angle_from_the_leaving_atom": 88}, {"atoms": "Si2–O4", "group": "OH", "length_ang": 1.635, "bond_order": 0.79, "charge": -1.04, "hydrogen_bonds_accepted": 0, "angle_from_the_leaving_atom": 88}, {"atoms": "Si2–O7", "group": "O", "length_ang": 1.621, "bond_order": 0.83, "charge": -1.05, "hydrogen_bonds_accepted": 3, "angle_from_the_leaving_atom": 92}], "other_changing_bonds": [{"atoms": "O4–H16", "length_ang": 1.177, "bond_order": 0.46}, {"atoms": "O11–H16", "length_ang": 1.252, "bond_order": 0.4}]}, {"point": "intermediate 5", "what": "an adduct", "molecules": "Si₂H₁₀N₃O₂⁻ + 4 H₂O", "free_energy_at_25_C_kJ_per_mol": {"ωB97M-V": 34.6, "PBE0-D3(BJ)": 34.0, "r²SCAN-D4": 24.3, "LC-ωPBE-D3(BJ)": 35.6, "ωB97M-V in C-PCM": 46.3}, "energy_without_thermal_terms_by_ωB97M-V_kJ_per_mol": -45.6, "centre": "Si2", "centre's_charge": 1.72, "centre's_neighbours": [{"atoms": "Si2–N5", "group": "NH₂(Si), which leaves", "length_ang": 2.144, "bond_order": 0.31, "charge": -0.94, "hydrogen_bonds_accepted": 0}, {"atoms": "Si2–N1", "group": "NH₃", "length_ang": 2.036, "bond_order": 0.38, "charge": -0.76, "hydrogen_bonds_accepted": 0, "angle_from_the_leaving_atom": 176}, {"atoms": "Si2–N3", "group": "NH₂", "length_ang": 1.749, "bond_order": 0.77, "charge": -1.05, "hydrogen_bonds_accepted": 0, "angle_from_the_leaving_atom": 87}, {"atoms": "Si2–O4", "group": "O", "length_ang": 1.609, "bond_order": 0.9, "charge": -1.14, "hydrogen_bonds_accepted": 1, "angle_from_the_leaving_atom": 89}, {"atoms": "Si2–O7", "group": "O", "length_ang": 1.628, "bond_order": 0.81, "charge": -1.04, "hydrogen_bonds_accepted": 3, "angle_from_the_leaving_atom": 91}]}, {"point": "saddle 6", "what": "Between the two ends of its descents, Si2–N5 breaks.", "unstable_mode_per_cm": "109i", "that_mode_mostly_changes": ["Si2–N5"], "free_energy_at_25_C_kJ_per_mol": {"ωB97M-V": 34.7, "PBE0-D3(BJ)": 35.3, "r²SCAN-D4": 25.4, "LC-ωPBE-D3(BJ)": 37.2, "ωB97M-V in C-PCM": 46.3}, "energy_without_thermal_terms_by_ωB97M-V_kJ_per_mol": -44.2, "centre": "Si2", "centre's_charge": 1.73, "centre's_neighbours": [{"atoms": "Si2–N5", "group": "NH₂(Si), which leaves", "length_ang": 2.301, "bond_order": 0.23, "charge": -0.96, "hydrogen_bonds_accepted": 0}, {"atoms": "Si2–N1", "group": "NH₃", "length_ang": 2.0, "bond_order": 0.4, "charge": -0.76, "hydrogen_bonds_accepted": 0, "angle_from_the_leaving_atom": 175}, {"atoms": "Si2–N3", "group": "NH₂", "length_ang": 1.746, "bond_order": 0.77, "charge": -1.05, "hydrogen_bonds_accepted": 0, "angle_from_the_leaving_atom": 85}, {"atoms": "Si2–O4", "group": "O", "length_ang": 1.602, "bond_order": 0.93, "charge": -1.14, "hydrogen_bonds_accepted": 1, "angle_from_the_leaving_atom": 87}, {"atoms": "Si2–O7", "group": "O", "length_ang": 1.621, "bond_order": 0.83, "charge": -1.04, "hydrogen_bonds_accepted": 3, "angle_from_the_leaving_atom": 89}]}, {"point": "the products' complex", "molecules": "SiH₅N₂O₂⁻ + SiH₅N + 4 H₂O", "free_energy_at_25_C_kJ_per_mol": {"ωB97M-V": -21.1, "PBE0-D3(BJ)": -26.4, "r²SCAN-D4": -30.8, "LC-ωPBE-D3(BJ)": -15.7, "ωB97M-V in C-PCM": -23.0}, "energy_without_thermal_terms_by_ωB97M-V_kJ_per_mol": -99.1, "centre": "Si2", "centre's_charge": 1.79, "centre's_neighbours": [{"atoms": "Si2–N5", "group": "NH₂(Si), which leaves", "length_ang": 3.813, "bond_order": 0, "charge": -1.02, "hydrogen_bonds_accepted": 1}, {"atoms": "Si2–N1", "group": "NH₂", "length_ang": 1.729, "bond_order": 0.78, "charge": -1.07, "hydrogen_bonds_accepted": 0}, {"atoms": "Si2–N3", "group": "NH₂", "length_ang": 1.752, "bond_order": 0.7, "charge": -1.03, "hydrogen_bonds_accepted": 1}, {"atoms": "Si2–O4", "group": "OH", "length_ang": 1.671, "bond_order": 0.69, "charge": -0.96, "hydrogen_bonds_accepted": 0}, {"atoms": "Si2–O10", "group": "O", "length_ang": 1.597, "bond_order": 0.93, "charge": -1.06, "hydrogen_bonds_accepted": 3}]}], "barrier": {"at_25_C_kJ_per_mol": {"ωB97M-V": 57.0, "PBE0-D3(BJ)": 60.9, "r²SCAN-D4": 56.0, "LC-ωPBE-D3(BJ)": 60.3, "ωB97M-V in C-PCM": 60.4}, "range_over_the_methods_kJ_per_mol": 4.9, "that_range_as_percent_of_ωB97M-V's_barrier": 9, "by_ωB97M-V_it_runs": "from the separate reactants to saddle 1", "its_parts_by_ωB97M-V_kJ_per_mol": {"energy_in_a_vacuum": -46.6, "the_continuum": 33.2, "zero_point_energy": 11.5, "thermal_enthalpy": -5.0, "minus_T_times_entropy": 63.9}, "the_same_rise_by_the_structures'_B3LYP-D4_kJ_per_mol": 57.0}, "rates": [{"celsius": 25, "barrier_by_ωB97M-V_kJ_per_mol": 57.0, "log10_of_the_rate_per_second_with_1_mol_per_L_of_etchant": {"ωB97M-V": 2.8, "PBE0-D3(BJ)": 2.1, "r²SCAN-D4": 3.0, "LC-ωPBE-D3(BJ)": 2.2, "ωB97M-V in C-PCM": 2.2}, "log10_of_the_dilute_rate_constant_from_the_separate_reactants_by_ωB97M-V_L_per_mol_s": 2.8}, {"celsius": 80, "barrier_by_ωB97M-V_kJ_per_mol": 68.7, "log10_of_the_rate_per_second_with_1_mol_per_L_of_etchant": {"ωB97M-V": 2.7, "PBE0-D3(BJ)": 3.2, "r²SCAN-D4": 3.5, "LC-ωPBE-D3(BJ)": 2.2, "ωB97M-V in C-PCM": 2.2}}], "net_reaction": {"about": "That bond's reaction with the neutral reagent, between separate molecules in the continuum with no explicit water, each at 1 mol/L but for water, which is pure. Against eight measured equilibria, ωB97M-V's net reactions are 28 kJ/mol (109%) too favourable for the four in which HF replaces a borate's OH, and 6 (47%) off on average for the rest.", "smiles": "N[Si](N)(O)N[SiH3] + O >> N[SiH3] + N[Si](N)(O)O", "free_energy_at_25_C_kJ_per_mol": {"ωB97M-V": -39.7, "PBE0-D3(BJ)": -37.1, "r²SCAN-D4": -42.0, "LC-ωPBE-D3(BJ)": -36.2, "CCSD(T)": -38.1, "ωB97M-V in C-PCM": -42.7}, "energy_without_thermal_terms_by_ωB97M-V_kJ_per_mol": -24.9}, "other_saddles_or_held_points": {"about": "These are the structures' own B3LYP-D4 energies, with no thermal terms, above the reactants' complex. None is on the paths above.", "list": [{"between": ["intermediate 2", "a side reaction's product"], "is_a_saddle": true, "energy_kJ_per_mol": 23.0, "changing_bonds_ang": ["N–Si 2.14", "O–H 1.21", "O–H 1.21"]}, {"between": ["an adduct", "a side reaction's product"], "is_a_saddle": true, "energy_kJ_per_mol": 35.2, "changing_bonds_ang": ["N–Si 2.15", "N–H 1.21", "O–H 1.32"]}, {"between": ["the products' complex", "intermediate 4"], "is_a_saddle": true, "energy_kJ_per_mol": 43.6, "changing_bonds_ang": ["Si–N 2.36", "O–H 1.03", "O–H 1.52"]}, {"between": ["intermediate 2", "an adduct"], "is_a_saddle": true, "energy_kJ_per_mol": 45.4, "changing_bonds_ang": ["N–H 1.13", "O–H 1.16", "O–H 1.27", "O–H 1.46"]}, {"between": ["intermediate 4", "an adduct"], "is_a_saddle": true, "energy_kJ_per_mol": 52.5, "changing_bonds_ang": ["N–H 1.25", "O–H 1.27"]}]}, "starts_in_the_search": 8926, "series": ["Si–NHSiH₃, with NH₂ or OH on the centre, in which what changes is the number of OH groups on the centre", "Si(NH₂)₂(OH)–NHSiH₃ with each etchant"], "structures_ang": {"the separate cluster": ["N -0.468 0.579 2.081", "Si -0.015 0.574 0.437", "N 1.290 1.677 0.331", "O -1.118 1.071 -0.710", "N 0.180 -1.072 -0.034", "Si -0.251 -1.839 -1.521", "H -0.494 1.441 2.620", "H -1.112 -0.114 2.453", "H 1.650 1.953 -0.581", "H 2.042 1.643 1.017", "H -1.260 2.024 -0.802", "H 0.674 -1.667 0.631", "H -1.722 -1.955 -1.709", "H 0.326 -3.207 -1.509", "H 0.279 -1.109 -2.703"], "the reactants' complex": ["N -0.125 1.812 1.256", "Si -0.047 0.931 -0.249", "N 1.284 1.634 -1.141", "O 0.229 -0.638 -0.074", "N -1.595 1.127 -1.013", "Si -2.648 -0.110 -1.588", "O 3.577 1.052 0.446", "O 0.894 -2.061 -2.202", "O -1.078 0.004 3.247", "O 2.362 -1.348 1.320", "O -1.161 -2.213 1.489", "H -0.819 2.558 1.308", "H 0.757 2.163 1.631", "H 1.248 2.646 -1.278", "H 1.490 1.202 -2.043", "H 2.812 1.310 -0.133", "H -1.891 2.081 -1.223", "H -3.128 -1.009 -0.504", "H -2.015 -0.988 -2.611", "H -3.830 0.543 -2.208", "H 3.289 0.187 0.810", "H 0.628 -1.514 -1.403", "H 0.115 -2.041 -2.776", "H -1.163 -0.830 2.735", "H -0.739 0.649 2.573", "H 1.547 -1.102 0.783", "H 2.721 -2.135 0.886", "H -2.051 -2.293 1.116", "H -0.662 -1.616 0.846"], "saddle 1": ["N -0.817 0.254 -1.111", "Si -0.253 1.041 0.331", "N 1.215 1.947 0.146", "O -1.457 2.185 0.524", "N -0.344 0.050 1.736", "Si -1.600 -0.079 2.907", "O 1.613 -0.977 -0.163", "O 0.057 -3.086 0.042", "O 2.401 -0.666 -2.562", "O -2.518 -1.839 -0.485", "O 1.853 2.063 -2.640", "H -0.109 -0.312 -1.576", "H -1.217 0.894 -1.800", "H 1.241 2.843 0.637", "H 2.068 1.430 0.354", "H -1.342 2.846 1.221", "H 0.336 -0.712 1.718", "H -2.893 -0.574 2.350", "H -1.163 -1.035 3.956", "H -1.889 1.234 3.541", "H 2.377 -1.022 0.429", "H 0.664 -2.276 -0.021", "H -0.844 -2.731 -0.087", "H 2.094 -0.820 -1.575", "H 1.845 -1.250 -3.098", "H -2.975 -1.624 0.342", "H -1.976 -1.023 -0.698", "H 1.589 2.140 -1.689", "H 2.044 1.100 -2.729"], "intermediate 1": ["N -0.767 0.722 -0.897", "Si 0.313 0.561 0.511", "N 1.314 -0.890 0.687", "O -1.075 -0.248 1.362", "N 0.321 1.845 1.720", "Si -0.903 2.186 2.872", "O 1.690 1.298 -0.396", "O -1.168 -1.535 -2.367", "O -2.434 -2.225 0.085", "O 1.339 -2.464 -1.619", "O 2.606 -0.082 -2.550", "H -1.748 0.857 -0.654", "H -0.502 1.449 -1.560", "H 1.062 -1.533 1.436", "H 2.319 -0.726 0.720", "H 1.514 2.208 -0.669", "H 1.065 2.537 1.648", "H -2.258 2.402 2.291", "H -1.057 1.151 3.934", "H -0.526 3.452 3.564", "H -0.828 -0.652 2.205", "H -1.509 -1.281 -3.237", "H -0.985 -0.666 -1.872", "H -1.940 -1.505 0.559", "H -2.136 -2.128 -0.841", "H 0.466 -2.272 -2.025", "H 1.305 -1.939 -0.766", "H 2.279 0.454 -1.779", "H 2.245 -0.975 -2.362"], "saddle 2": ["N -0.769 0.644 -0.901", "Si 0.360 0.518 0.547", "N 1.366 -0.912 0.721", "O -1.019 -0.289 1.378", "N 0.282 1.863 1.665", "Si -0.958 2.175 2.815", "O 1.689 1.253 -0.400", "O -1.131 -1.462 -2.246", "O -2.453 -2.207 0.007", "O 1.271 -2.450 -1.673", "O 2.601 -0.120 -2.580", "H -1.720 0.872 -0.602", "H -0.482 1.374 -1.555", "H 1.127 -1.580 1.450", "H 2.374 -0.766 0.706", "H 1.521 2.169 -0.661", "H 0.994 2.585 1.574", "H -2.320 2.301 2.229", "H -1.048 1.170 3.910", "H -0.640 3.482 3.459", "H -0.778 -0.709 2.215", "H -1.479 -1.218 -3.116", "H -0.917 -0.380 -1.582", "H -1.971 -1.540 0.554", "H -2.084 -2.040 -0.897", "H 0.375 -2.167 -2.011", "H 1.314 -1.980 -0.798", "H 2.289 0.417 -1.807", "H 2.206 -1.001 -2.401"], "intermediate 2": ["N -0.789 1.000 0.025", "Si 0.590 -0.284 -0.861", "N 1.444 1.187 -1.307", "O 0.878 -0.946 0.641", "N -0.737 -0.903 -1.816", "Si -0.577 -2.045 -3.092", "O 1.777 -1.290 -1.659", "O -0.554 -0.406 2.786", "O -2.779 -0.849 1.540", "O 2.532 2.262 1.098", "O 0.505 1.930 2.984", "H -1.574 0.489 0.449", "H -0.362 1.550 0.777", "H 0.902 2.014 -1.550", "H 2.182 1.065 -1.998", "H 0.319 -0.725 1.448", "H -1.682 -0.557 -1.662", "H 0.263 -1.586 -4.232", "H -0.051 -3.371 -2.669", "H -1.947 -2.279 -3.634", "H 1.916 -2.136 -1.213", "H -1.923 -0.740 2.082", "H -2.636 -1.639 0.999", "H 2.188 1.863 0.256", "H -1.191 1.666 -0.640", "H 1.795 2.156 1.742", "H 0.062 1.003 2.954", "H -0.221 2.568 3.032", "H -0.332 -0.995 3.520"], "saddle 3": ["N 0.536 2.456 0.742", "Si 0.563 0.875 -0.497", "N 1.175 1.919 -1.720", "O -1.076 0.696 -0.314", "N 0.662 -0.661 -1.670", "Si -0.798 -1.055 -2.570", "O 1.536 0.159 0.667", "O 1.284 -2.435 -0.007", "O -0.730 1.449 3.241", "O -0.932 -2.895 1.525", "O -1.880 -0.406 1.849", "H 0.148 2.169 1.657", "H -0.054 3.217 0.395", "H 1.311 2.919 -1.608", "H 1.366 1.615 -2.669", "H -1.426 0.254 0.550", "H 0.951 -1.606 -0.934", "H -1.440 0.131 -3.185", "H -0.409 -1.973 -3.676", "H -1.757 -1.771 -1.702", "H 1.640 -0.817 0.552", "H -0.089 1.006 3.815", "H 1.473 -0.605 -2.295", "H -1.295 -1.969 1.648", "H 1.463 2.851 0.919", "H -0.122 -2.784 0.967", "H -1.205 0.695 2.738", "H -2.843 -0.388 1.936", "H 1.948 -3.047 -0.355"], "intermediate 3": ["N 0.550 2.428 0.762", "Si 0.561 0.897 -0.483", "N 1.177 1.919 -1.718", "O -1.072 0.692 -0.351", "N 0.651 -0.668 -1.773", "Si -0.871 -1.026 -2.626", "O 1.510 0.092 0.611", "O 1.351 -2.442 0.176", "O -0.708 1.395 3.220", "O -0.888 -2.886 1.581", "O -1.908 -0.394 1.789", "H 0.159 2.128 1.674", "H -0.027 3.206 0.432", "H 1.309 2.919 -1.604", "H 1.367 1.622 -2.669", "H -1.442 0.250 0.513", "H 0.925 -1.495 -1.167", "H -1.453 0.208 -3.192", "H -0.545 -1.942 -3.751", "H -1.797 -1.719 -1.711", "H 1.550 -0.922 0.502", "H -0.069 0.923 3.772", "H 1.433 -0.564 -2.429", "H -1.278 -1.971 1.661", "H 1.484 2.806 0.947", "H -0.035 -2.765 1.074", "H -1.207 0.666 2.703", "H -2.872 -0.368 1.873", "H 2.147 -2.991 0.184"], "saddle 4": ["N 0.322 2.637 0.700", "Si 0.471 0.992 -0.430", "N 1.080 1.966 -1.707", "O -1.161 0.739 -0.357", "N 0.665 -0.648 -1.653", "Si -0.815 -1.096 -2.541", "O 1.392 0.291 0.728", "O 1.470 -2.129 0.614", "O -0.013 0.426 3.123", "O -1.019 -2.896 1.415", "O -2.070 -0.450 1.696", "H -0.058 2.385 1.618", "H -0.303 3.345 0.304", "H 1.169 2.976 -1.651", "H 1.331 1.619 -2.627", "H -1.560 0.264 0.478", "H 0.951 -1.414 -1.005", "H -1.760 -1.755 -1.622", "H -1.390 0.096 -3.195", "H -0.426 -2.066 -3.599", "H 1.493 -0.864 0.709", "H 0.614 0.386 2.364", "H 1.466 -0.541 -2.286", "H -1.463 -2.007 1.530", "H 1.223 3.091 0.875", "H -0.088 -2.677 1.158", "H -0.866 0.114 2.697", "H -3.005 -0.290 1.885", "H 2.350 -2.495 0.780"], "intermediate 4": ["N 0.559 2.068 2.020", "Si 0.723 0.750 0.507", "N 1.933 1.779 -0.190", "O -0.844 0.846 0.141", "N 1.022 -0.585 -0.995", "Si -0.228 -0.413 -2.250", "O 1.199 -0.369 1.653", "O 0.884 -2.780 0.673", "O -1.820 3.092 -0.683", "O -1.573 -3.427 0.341", "O -2.519 -0.899 1.194", "H 1.430 2.230 2.535", "H -0.123 1.718 2.697", "H 2.049 2.746 0.100", "H 2.273 1.650 -1.139", "H -1.865 -0.248 0.795", "H 0.965 -1.533 -0.530", "H -1.490 -1.049 -1.833", "H -0.388 0.995 -2.663", "H 0.270 -1.159 -3.443", "H 1.158 -1.331 1.357", "H -1.419 2.208 -0.370", "H 1.969 -0.544 -1.385", "H -0.569 -3.228 0.448", "H 0.217 2.981 1.708", "H -1.719 -3.486 -0.614", "H -1.456 3.224 -1.570", "H -2.215 -1.781 0.888", "H 1.575 -3.454 0.606"], "saddle 5": ["N -0.788 1.866 1.116", "Si -0.165 0.719 -0.435", "N 0.367 2.165 -1.240", "O -1.684 0.179 -0.705", "N 0.435 -0.350 -2.127", "Si -0.352 -1.951 -2.178", "O 0.821 -0.139 0.523", "O 2.551 -1.885 -0.295", "O 2.292 1.125 2.271", "O -0.683 -1.433 2.355", "O -3.004 -0.734 1.117", "H -0.021 2.346 1.595", "H -1.237 1.268 1.815", "H 0.508 3.027 -0.719", "H 1.008 2.126 -2.027", "H -2.332 -0.233 0.187", "H 1.457 -0.432 -2.133", "H -0.513 -2.511 -0.825", "H -1.643 -1.817 -2.882", "H 0.519 -2.861 -2.966", "H 1.883 -1.188 0.023", "H 1.886 0.935 3.128", "H 0.185 0.187 -2.965", "H -1.582 -1.211 1.991", "H -1.476 2.575 0.849", "H -0.073 -0.988 1.704", "H 1.711 0.639 1.598", "H -3.468 -0.005 1.553", "H 3.399 -1.420 -0.328"], "intermediate 5": ["N -0.725 2.064 1.029", "Si -0.040 0.835 -0.443", "N 0.771 2.209 -1.159", "O -1.527 0.441 -0.917", "N 0.733 -0.328 -2.068", "Si -0.236 -1.809 -2.234", "O 0.757 -0.091 0.632", "O 2.366 -2.035 0.062", "O 2.207 1.116 2.430", "O -0.902 -1.359 2.276", "O -3.105 -0.821 0.609", "H 0.016 2.476 1.602", "H -1.313 1.516 1.662", "H 0.973 3.024 -0.584", "H 1.534 2.064 -1.814", "H -2.463 -0.280 -0.012", "H 1.727 -0.530 -1.922", "H -0.644 -2.347 -0.925", "H -1.394 -1.533 -3.108", "H 0.606 -2.837 -2.905", "H 1.719 -1.280 0.281", "H 1.773 0.928 3.274", "H 0.673 0.235 -2.922", "H -1.754 -1.236 1.802", "H -1.306 2.829 0.677", "H -0.249 -0.890 1.674", "H 1.633 0.650 1.735", "H -3.721 -0.168 0.971", "H 1.891 -2.845 0.296"], "saddle 6": ["N -0.692 2.135 1.058", "Si -0.070 0.899 -0.386", "N 0.775 2.213 -1.164", "O -1.545 0.512 -0.877", "N 0.733 -0.368 -2.131", "Si -0.232 -1.838 -2.257", "O 0.739 -0.059 0.642", "O 2.370 -1.989 0.058", "O 2.178 1.104 2.486", "O -0.898 -1.400 2.258", "O -3.093 -0.888 0.571", "H 0.068 2.535 1.618", "H -1.286 1.611 1.706", "H 1.046 3.016 -0.600", "H 1.511 2.013 -1.834", "H -2.466 -0.300 -0.015", "H 1.726 -0.553 -1.967", "H -0.627 -2.347 -0.930", "H -1.417 -1.555 -3.097", "H 0.560 -2.905 -2.930", "H 1.715 -1.243 0.272", "H 1.722 0.916 3.319", "H 0.667 0.203 -2.977", "H -1.749 -1.294 1.778", "H -1.257 2.912 0.705", "H -0.254 -0.906 1.668", "H 1.612 0.653 1.776", "H -3.741 -0.275 0.947", "H 1.906 -2.803 0.300"], "the products' complex": ["N 0.530 2.671 1.638", "Si -0.332 1.438 0.785", "N -2.037 1.501 1.179", "O -0.295 1.828 -0.840", "N 0.956 -1.440 -1.360", "Si 2.372 -0.890 -2.191", "O -1.433 -0.276 -2.327", "O 2.775 -0.261 1.884", "O -1.115 -2.189 1.320", "O 0.280 0.000 1.116", "O -3.069 -0.779 -0.111", "H -0.615 -0.789 -2.094", "H 1.548 2.618 1.643", "H -2.269 1.362 2.164", "H -2.533 2.335 0.858", "H -0.722 1.170 -1.435", "H 0.751 -0.968 -0.461", "H 2.510 -1.663 -3.450", "H 2.207 0.551 -2.502", "H 3.644 -1.037 -1.424", "H -2.077 -0.514 -1.618", "H 3.230 -0.719 1.163", "H 0.245 3.641 1.506", "H -0.576 -1.331 1.286", "H -1.372 -2.294 2.248", "H 0.874 -2.450 -1.232", "H 1.822 -0.158 1.568", "H -2.501 -1.433 0.356", "H -2.798 0.074 0.330"]}, "run_times": ["search by a learned potential (OrbMol-v2) plus a model of solvation (29 atoms): 639 s on 32 vCPUs (AMD EPYC).", "convergence of saddles, with the descents to their ends, by B3LYP-D4 in C-PCM water, in PySCF, 12 runs (29 atoms): 499 to 1,283 s each on 8 vCPUs (AMD EPYC, Intel Xeon).", "relaxation of the lowest candidates by B3LYP-D4 in C-PCM water, in PySCF, 9 runs (29 atoms): 51 to 558 s each on 8 vCPUs (AMD EPYC).", "vibrations by B3LYP-D4 in C-PCM water, in PySCF, 14 runs (15 to 29 atoms): 123 to 1,612 s each on 16 vCPUs (AMD EPYC, Intel Xeon).", "search by a learned potential (OrbMol-v2) plus a model of solvation, 3 runs (11 to 15 atoms): 59 to 384 s each on 16 vCPUs (AMD EPYC, Intel Xeon).", "relaxation of the lowest candidates by B3LYP-D4 in C-PCM water, in PySCF, 5 runs (3 to 15 atoms): 17 to 186 s each on 4 vCPUs (AMD EPYC).", "search by a learned potential (OrbMol-v2) plus a model of solvation, with no result as it stopped with an error: 64 s on 16 vCPUs (AMD EPYC).", "vibrations by B3LYP-D4 in C-PCM water, in PySCF, 4 runs (3 to 14 atoms): 7 to 258 s each on 4 vCPUs (AMD EPYC, Intel Xeon).", "search by a learned potential (OrbMol-v2) plus a model of solvation, 2 runs (3 to 7 atoms): 10 to 22 s each on 4 vCPUs (AMD EPYC).", "def2-TZVPD single points in PySCF, in four functionals in SMD water, and in ωB97M-V also in C-PCM and a vacuum, 18 runs (3 to 29 atoms): 18 to 1,313 s each on 4 vCPUs (AMD EPYC, Intel Xeon)."]}